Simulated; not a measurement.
{"material": "Y₃Ge₅ on c-BN(110)", "family": "contacts to nitride semiconductors", "design": {"semiconductor": "c-BN", "face": "(110)", "contact": "Y3Ge5"}, "name": "Y₃Ge₅ on c-BN(110)", "semiconductor": "c-BN", "semiconductor_face": "(110)", "contact": "Y3Ge5", "contact_structure": "AlB₂ type with ordered vacancies", "contact_space_group": "P-62m", "spin": "none, so any magnetic order is left out", "terminating_element": null, "segregated_element": null, "method": "Periodic cells of alternating semiconductor and contact, each with two interfaces and its own orientation of the contact, which takes the strain. The learned potential PET-MAD chose each cell's endings and arrangement. Our DFT code then relaxed all but the semiconductor's middle in r²SCAN (PAW, 480 eV). A barrier joins r²SCAN's Fermi level to the bulk's HSE06 band edges through the electrostatic potential in that middle, with spin–orbit coupling in the valence edge. It and the interface energy are means of the cell's two interfaces. The interface energy is against the bulk semiconductor and the strained contact, whose strain energy is the learned potential's, at the chemical potentials given, which are in the middle of any range that is left free, and against the pure element for any added atoms. That with no reservoir has each cell at the potentials that favour it least, of those that the two crystals allow. A relaxation has settled once its forces are under 0.12 eV/Å and the next step promises under 0.03 eV, or once they are under 0.35 eV/Å and two steps have gained under 0.03 eV.", "check_against_measurements": {"summary": "This method failed its comparison with measurements on such contacts. Against published electron barriers of 13 contacts on GaN and AlN, it was 1.16 eV off (root mean square), though studies of n-type and p-type layers differ by more than that among themselves. Within one study, the difference between two contacts was 1.00 eV off, which is worse than the 0.42 eV of predicting none. AlGaN₂, BN, most compounds and interface energies are unchecked. That comparison came before the search was made to favour stoichiometric faces, and a rerun of most of its cases was still worse than predicting none. The calculated gaps of GaN and AlN are 3.15 and 5.61 eV, against a measured 3.43 (Liu et al., MRS Proceedings) and 6.02 (Physical Review B 82, 075208, 2010). So these values are this method's, and aren't known to be a real contact's.", "properties": {}}, "notes": ["with one cell, the barrier is that of the arrangement found, and another search could give a different one", "every interface is clean and at 0 K; the search lets the outer 3 to 4 Å of each crystal mix, which for a reactive metal can take up most or all of the contact, as that may be only 11 Å thick", "the search is short and can miss the lowest arrangement, and the barriers have no image lowering or band bending", "the k-mesh is shifted to leave out the zone's centre, so states at a band's very edge aren't sampled; a negative barrier means that the Fermi level lies in the band, and its size is rough", "VASP supplied the band edges' small steps from the k-mesh to the true extrema, and the spin–orbit shift", "in choosing the cells, any more or less N than a stoichiometric face has was priced at whichever end of the semiconductor's range of chemical potentials favours it least"], "electron_barrier_eV": 2.52, "hole_barrier_eV": 3.26, "hse06_band_gap_eV": 5.78, "interface_energy_J_per_m2": 2.3, "interface_energy_with_no_reservoir_J_per_m2": 3.13, "values_are": "means over the cells", "cells_without_a_result": 0, "barrier_standard_error_eV": 0.39, "barrier_standard_error_is": "from the difference between a cell's two interfaces", "chemical_potentials_against_the_elements_eV": {"B": -1.32, "N": -1.32, "Y": -1.02, "Ge": -0.61}, "cells": [{"contact_face": "(11-20)", "contact_strains_percent": [6.1, 4.8], "area_angstrom2": 55.4, "formula": "B94Ge20N96Y15", "electron_barrier_eV": 2.52, "hole_barrier_eV": 3.26, "interface_energy_J_per_m2": 2.3, "rough_electron_barriers_at_the_semiconductors_upper_and_lower_faces_from_the_field_in_its_middle_eV": [2.13, 2.91], "k_mesh": [6, 2, 1], "largest_force_eV_per_angstrom": 0.156, "relaxation_settled": true, "thickest_mixed_layer_angstrom": 0.0, "contact_atoms": 35, "contact_atoms_over_3.6_angstrom_from_the_semiconductors": 24, "structure_from_the_learned_potential": {"lattice_angstrom": [[2.555, 3.613, 0.0], [-10.22, 7.227, 0.0], [-2.415, 0.802, 36.262]], "species": ["Ge", "Ge", "Ge", "Ge", "Ge", "Y", "Y", "Y", "N", "N", "N", "N", "N", "N", "B", "B", "B", "B", "B", "B", "N", "B", "N", "N", "N", "N", "B", "B", "N", "B", "B", "N", "B", "N", "B", "N", "N", "N", "N", "B", "B", "B", "B", "B", "N", "B", "N", "N", "N", "B", "N", "B", "B", "B", "N", "N", "B", "B", "N", "N", "N", "N", "B", "B", "B", "B", "N", "N", "N", "N", "N", "N", "N", "B", "B", "B", "B", "B", "B", "N", "N", "N", "N", "N", "N", "B", "B", "B", "B", "B", "B", "N", "N", "N", "N", "N", "N", "B", "B", "B", "B", "B", "B", "N", "N", "N", "N", "N", "N", "B", "B", "B", "B", "B", "B", "N", "N", "N", "N", "N", "N", "B", "B", "B", "B", "B", "B", "N", "N", "N", "N", "N", "N", "B", "B", "B", "B", "B", "B", "B", "N", "B", "B", "B", "N", "N", "N", "N", "B", "B", "N", "B", "B", "N", "B", "B", "N", "N", "N", "N", "N", "B", "B", "B", "B", "B", "B", "N", "N", "N", "N", "B", "N", "B", "N", "N", "B", "B", "B", "B", "N", "N", "N", "N", "B", "N", "B", "B", "B", "B", "B", "B", "N", "N", "N", "N", "N", "N", "Y", "Y", "Y", "Ge", "Ge", "Ge", "Ge", "Ge", "Y", "Y", "Y", "Ge", "Ge", "Ge", "Ge", "Ge", "Y", "Y", "Y", "Ge", "Ge", "Ge", "Ge", "Ge", "Y", "Y", "Y"], "cartesian_positions_angstrom": [[-5.653, 4.47, -14.297], [-9.377, 6.777, -13.267], [-2.03, 1.68, -13.341], [-7.186, 5.571, -12.564], [-4.08, 3.307, -12.61], [-4.348, 6.327, -11.907], [-1.413, 3.828, -11.492], [-8.856, 8.382, -10.553], [-0.191, 2.717, -9.781], [-7.471, 9.998, -9.706], [-2.628, 2.623, -9.614], [-5.083, 6.241, -9.592], [-2.61, 6.208, -9.576], [-7.585, 6.317, -9.563], [-1.333, 1.964, -9.367], [-6.314, 9.277, -9.339], [-6.366, 5.599, -9.342], [-1.332, 5.582, -9.306], [-3.848, 5.538, -9.287], [-0.0, 3.532, -8.404], [1.261, 4.455, -8.384], [-10.172, 7.195, -8.357], [-3.832, 8.109, -8.322], [-6.361, 8.142, -8.314], [-1.305, 4.464, -8.32], [-3.861, 4.459, -8.292], [-5.137, 3.6, -8.266], [-5.112, 7.251, -8.28], [-8.917, 8.067, -8.258], [-2.585, 3.59, -8.265], [-7.658, 7.26, -8.24], [-0.004, 2.676, -7.08], [-8.927, 8.999, -7.054], [-7.665, 9.919, -7.04], [-1.272, 1.778, -7.02], [-2.564, 2.688, -7.023], [-2.569, 6.306, -7.004], [-5.107, 6.328, -7.012], [-7.642, 6.321, -6.988], [-6.383, 9.056, -6.978], [-1.284, 5.404, -6.975], [-6.386, 5.437, -6.958], [-3.845, 5.421, -6.949], [0.007, 3.588, -5.773], [1.276, 4.495, -5.766], [-10.214, 7.217, -5.761], [-1.281, 4.492, -5.742], [-8.942, 8.123, -5.74], [-6.383, 4.513, -5.73], [-2.554, 3.596, -5.724], [-6.384, 8.135, -5.738], [-5.115, 7.238, -5.72], [-7.664, 7.234, -5.719], [-5.112, 3.609, -5.713], [-3.835, 4.501, -5.729], [-0.001, 2.702, -4.489], [-1.276, 1.802, -4.476], [1.278, 1.803, -4.472], [-7.667, 9.934, -4.481], [-2.561, 2.698, -4.47], [-2.553, 6.313, -4.465], [-5.111, 6.315, -4.472], [-6.386, 9.042, -4.459], [-1.277, 5.412, -4.457], [-6.386, 5.419, -4.445], [-3.83, 5.42, -4.45], [-7.654, 6.319, -4.462], [-6.387, 8.13, -3.194], [-3.832, 4.517, -3.194], [-6.387, 4.517, -3.194], [-1.278, 4.517, -3.194], [-8.942, 8.13, -3.194], [-1.278, 0.903, -3.194], [-7.665, 7.227, -3.194], [-5.11, 3.613, -3.194], [-5.11, 7.227, -3.194], [-2.555, 3.613, -3.194], [0.0, 0.0, -3.194], [0.0, 3.613, -3.194], [-7.665, 6.323, -1.916], [-2.555, 6.323, -1.916], [-5.11, 6.323, -1.916], [-2.555, 2.71, -1.916], [-7.665, 9.936, -1.916], [0.0, 2.71, -1.916], [-6.387, 9.033, -1.916], [-3.832, 5.42, -1.916], [-6.387, 5.42, -1.916], [-1.278, 5.42, -1.916], [1.278, 1.807, -1.916], [-1.278, 1.807, -1.916], [-6.387, 8.13, -0.639], [-3.832, 4.517, -0.639], [-6.387, 4.517, -0.639], [-1.278, 4.517, -0.639], [-8.942, 8.13, -0.639], [-1.278, 0.903, -0.639], [-7.665, 7.227, -0.639], [-5.11, 3.613, -0.639], [-5.11, 7.227, -0.639], [-2.555, 3.613, -0.639], [0.0, 0.0, -0.639], [0.0, 3.613, -0.639], [-7.665, 6.323, 0.639], [-2.555, 6.323, 0.639], [-5.11, 6.323, 0.639], [-2.555, 2.71, 0.639], [-7.665, 9.936, 0.639], [0.0, 2.71, 0.639], [-6.387, 9.033, 0.639], [-3.832, 5.42, 0.639], [-6.387, 5.42, 0.639], [-1.278, 5.42, 0.639], [1.278, 1.807, 0.639], [-1.278, 1.807, 0.639], [-6.387, 8.13, 1.916], [-3.832, 4.517, 1.916], [-6.387, 4.517, 1.916], [-1.278, 4.517, 1.916], [-8.942, 8.13, 1.916], [-1.278, 0.903, 1.916], [-7.665, 7.227, 1.916], [-5.11, 3.613, 1.916], [-5.11, 7.227, 1.916], [-2.555, 3.613, 1.916], [0.0, 0.0, 1.916], [0.0, 3.613, 1.916], [-7.665, 6.323, 3.194], [-2.555, 6.323, 3.194], [-5.11, 6.323, 3.194], [-2.555, 2.71, 3.194], [-7.665, 9.936, 3.194], [0.0, 2.71, 3.194], [-6.387, 9.033, 3.194], [-3.832, 5.42, 3.194], [-6.387, 5.42, 3.194], [-1.278, 5.42, 3.194], [1.278, 1.807, 3.194], [-1.278, 1.807, 3.194], [-5.112, 3.618, 4.449], [-6.382, 4.519, 4.467], [-0.001, 3.606, 4.459], [-5.107, 7.232, 4.466], [-2.557, 3.61, 4.449], [-1.282, 4.506, 4.468], [-1.278, 0.886, 4.472], [-6.387, 8.123, 4.476], [-3.834, 4.512, 4.471], [0.008, -0.013, 4.477], [-7.665, 7.221, 4.473], [-8.944, 8.121, 4.483], [-6.384, 5.427, 5.734], [-1.285, 5.416, 5.716], [-2.554, 6.324, 5.733], [-1.278, 1.786, 5.728], [-3.839, 5.433, 5.722], [-2.56, 2.695, 5.728], [-5.105, 6.329, 5.746], [-7.668, 6.312, 5.742], [-0.01, 2.689, 5.742], [-7.664, 9.916, 5.769], [-6.384, 9.012, 5.764], [1.282, 1.781, 5.77], [-2.57, 3.613, 6.944], [-5.11, 3.633, 6.963], [-0.009, 3.604, 6.972], [-5.105, 7.244, 6.993], [-6.365, 4.51, 7.006], [-1.301, 4.502, 7.007], [-3.831, 4.519, 7.01], [1.267, 4.495, 7.021], [-7.657, 10.814, 7.025], [-6.384, 8.107, 7.045], [-7.653, 7.193, 7.064], [-8.947, 8.105, 7.075], [-7.638, 6.256, 8.271], [-6.382, 5.448, 8.267], [-1.299, 1.785, 8.275], [-1.303, 5.412, 8.262], [-3.823, 5.444, 8.275], [-2.582, 2.647, 8.28], [-0.035, 2.687, 8.31], [-2.547, 6.306, 8.323], [-5.079, 6.326, 8.338], [-6.342, 9.0, 8.369], [-7.675, 9.891, 8.387], [-8.947, 8.981, 8.392], [-2.563, 3.72, 9.257], [-0.049, 3.776, 9.325], [-5.09, 3.79, 9.345], [-0.058, 0.172, 9.372], [-5.038, 7.469, 9.372], [-3.796, 4.419, 9.592], [-1.34, 4.407, 9.573], [1.202, 4.443, 9.613], [-6.301, 4.486, 9.627], [-6.192, 8.198, 9.707], [-9.127, 8.171, 9.718], [-7.628, 6.648, 10.569], [0.029, 1.81, 11.659], [-2.832, 4.473, 11.803], [-0.198, 5.186, 12.649], [-7.422, 9.818, 12.531], [-5.344, 8.489, 13.326], [-2.196, 6.658, 13.6], [1.407, 3.885, 14.24], [-1.532, 3.343, 14.926], [-8.329, 7.973, 14.684], [-4.992, 5.796, 14.873], [-5.483, 8.791, 15.812], [-1.785, 6.198, 16.092], [0.425, 4.664, 16.758], [-7.497, 10.185, 16.882], [-3.692, 7.554, 17.098], [-6.827, 7.044, 18.003], [-3.387, 4.602, 18.2], [0.164, 2.112, 18.319], [-0.442, 5.149, 19.185], [-6.842, 9.771, 19.419], [-4.456, 8.083, 19.54], [-2.224, 6.506, 20.375], [1.356, 4.028, 20.52], [-1.744, 3.352, 21.505], [-8.62, 8.35, 21.582], [-5.047, 5.807, 21.412]]}, "structure_relaxed_in_r2scan": {"lattice_angstrom": [[2.555, 3.613, 0.0], [-10.22, 7.227, 0.0], [-1.826, 0.809, 36.175]], "species": ["Ge", "Ge", "Ge", "Ge", "Ge", "Y", "Y", "Y", "N", "N", "N", "N", "N", "N", "B", "B", "B", "B", "B", "B", "N", "B", "N", "N", "N", "N", "B", "B", "N", "B", "B", "N", "B", "N", "B", "N", "N", "N", "N", "B", "B", "B", "B", "B", "N", "B", "N", "N", "N", "B", "N", "B", "B", "B", "N", "N", "B", "B", "N", "N", "N", "N", "B", "B", "B", "B", "N", "N", "N", "N", "N", "N", "N", "B", "B", "B", "B", "B", "B", "N", "N", "N", "N", "N", "N", "B", "B", "B", "B", "B", "B", "N", "N", "N", "N", "N", "N", "B", "B", "B", "B", "B", "B", "N", "N", "N", "N", "N", "N", "B", "B", "B", "B", "B", "B", "N", "N", "N", "N", "N", "N", "B", "B", "B", "B", "B", "B", "N", "N", "N", "N", "N", "N", "B", "B", "B", "B", "B", "B", "B", "N", "B", "B", "B", "N", "N", "N", "N", "B", "B", "N", "B", "B", "N", "B", "B", "N", "N", "N", "N", "N", "B", "B", "B", "B", "B", "B", "N", "N", "N", "N", "B", "N", "B", "N", "N", "B", "B", "B", "B", "N", "N", "N", "N", "B", "N", "B", "B", "B", "B", "B", "B", "N", "N", "N", "N", "N", "N", "Y", "Y", "Y", "Ge", "Ge", "Ge", "Ge", "Ge", "Y", "Y", "Y", "Ge", "Ge", "Ge", "Ge", "Ge", "Y", "Y", "Y", "Ge", "Ge", "Ge", "Ge", "Ge", "Y", "Y", "Y"], "cartesian_positions_angstrom": [[-6.334, 4.449, -14.448], [-9.899, 6.835, -13.267], [-2.643, 1.824, -13.326], [-7.807, 5.483, -12.585], [-4.706, 3.324, -12.684], [-4.949, 6.201, -11.925], [-2.079, 4.096, -11.36], [-8.902, 8.533, -10.578], [-0.22, 2.796, -9.769], [-7.465, 10.048, -9.703], [-2.626, 2.684, -9.534], [-5.106, 6.281, -9.583], [-2.565, 6.231, -9.552], [-7.59, 6.356, -9.536], [-1.338, 2.024, -9.362], [-6.311, 9.308, -9.356], [-6.369, 5.628, -9.324], [-1.323, 5.617, -9.276], [-3.826, 5.471, -9.516], [-0.01, 3.592, -8.417], [1.268, 4.499, -8.376], [-10.178, 7.235, -8.369], [-3.827, 8.121, -8.329], [-6.358, 8.177, -8.316], [-1.294, 4.508, -8.277], [-3.851, 4.499, -8.294], [-5.107, 3.61, -8.324], [-5.108, 7.26, -8.333], [-8.924, 8.105, -8.265], [-2.581, 3.639, -8.267], [-7.66, 7.302, -8.275], [-0.004, 2.701, -7.073], [-8.934, 9.027, -7.074], [-7.667, 9.937, -7.039], [-1.273, 1.8, -7.031], [-2.562, 2.708, -7.005], [-2.566, 6.324, -7.009], [-5.109, 6.338, -7.025], [-7.639, 6.34, -6.992], [-6.379, 9.07, -7.0], [-1.286, 5.424, -6.98], [-6.385, 5.442, -6.988], [-3.843, 5.424, -7.017], [0.004, 3.603, -5.777], [1.277, 4.511, -5.764], [-10.214, 7.225, -5.767], [-1.279, 4.511, -5.737], [-8.942, 8.133, -5.744], [-6.384, 4.52, -5.741], [-2.557, 3.61, -5.734], [-6.381, 8.142, -5.742], [-5.111, 7.238, -5.744], [-7.664, 7.242, -5.735], [-5.113, 3.614, -5.74], [-3.836, 4.516, -5.741], [0.0, 2.709, -4.482], [-1.274, 1.804, -4.478], [1.279, 1.804, -4.481], [-7.666, 9.939, -4.472], [-2.555, 2.707, -4.464], [-2.555, 6.322, -4.466], [-5.108, 6.326, -4.468], [-6.388, 9.042, -4.467], [-1.276, 5.417, -4.464], [-6.389, 5.427, -4.464], [-3.833, 5.421, -4.468], [-7.662, 6.328, -4.459], [-6.387, 8.13, -3.194], [-3.832, 4.517, -3.194], [-6.387, 4.517, -3.194], [-1.278, 4.517, -3.194], [-8.942, 8.13, -3.194], [-1.278, 0.903, -3.194], [-7.665, 7.227, -3.194], [-5.11, 3.613, -3.194], [-5.11, 7.227, -3.194], [-2.555, 3.613, -3.194], [0.0, 0.0, -3.194], [0.0, 3.613, -3.194], [-7.665, 6.323, -1.916], [-2.555, 6.323, -1.916], [-5.11, 6.323, -1.916], [-2.555, 2.71, -1.916], [-7.665, 9.936, -1.916], [0.0, 2.71, -1.916], [-6.387, 9.033, -1.916], [-3.832, 5.42, -1.916], [-6.387, 5.42, -1.916], [-1.278, 5.42, -1.916], [1.278, 1.807, -1.916], [-1.278, 1.807, -1.916], [-6.387, 8.13, -0.639], [-3.832, 4.517, -0.639], [-6.387, 4.517, -0.639], [-1.278, 4.517, -0.639], [-8.942, 8.13, -0.639], [-1.278, 0.903, -0.639], [-7.665, 7.227, -0.639], [-5.11, 3.613, -0.639], [-5.11, 7.227, -0.639], [-2.555, 3.613, -0.639], [0.0, 0.0, -0.639], [0.0, 3.613, -0.639], [-7.665, 6.323, 0.639], [-2.555, 6.323, 0.639], [-5.11, 6.323, 0.639], [-2.555, 2.71, 0.639], [-7.665, 9.936, 0.639], [0.0, 2.71, 0.639], [-6.387, 9.033, 0.639], [-3.832, 5.42, 0.639], [-6.387, 5.42, 0.639], [-1.278, 5.42, 0.639], [1.278, 1.807, 0.639], [-1.278, 1.807, 0.639], [-6.387, 8.13, 1.916], [-3.832, 4.517, 1.916], [-6.387, 4.517, 1.916], [-1.278, 4.517, 1.916], [-8.942, 8.13, 1.916], [-1.278, 0.903, 1.916], [-7.665, 7.227, 1.916], [-5.11, 3.613, 1.916], [-5.11, 7.227, 1.916], [-2.555, 3.613, 1.916], [0.0, 0.0, 1.916], [0.0, 3.613, 1.916], [-7.665, 6.323, 3.194], [-2.555, 6.323, 3.194], [-5.11, 6.323, 3.194], [-2.555, 2.71, 3.194], [-7.665, 9.936, 3.194], [0.0, 2.71, 3.194], [-6.387, 9.033, 3.194], [-3.832, 5.42, 3.194], [-6.387, 5.42, 3.194], [-1.278, 5.42, 3.194], [1.278, 1.807, 3.194], [-1.278, 1.807, 3.194], [-5.113, 3.62, 4.458], [-6.384, 4.521, 4.465], [0.003, 3.608, 4.464], [-5.112, 7.235, 4.463], [-2.558, 3.613, 4.457], [-1.28, 4.512, 4.467], [-1.277, 0.898, 4.472], [-6.388, 8.13, 4.474], [-3.833, 4.519, 4.468], [0.005, -0.008, 4.479], [-7.665, 7.222, 4.478], [-8.944, 8.127, 4.484], [-6.391, 5.435, 5.736], [-1.282, 5.42, 5.728], [-2.551, 6.327, 5.74], [-1.275, 1.796, 5.741], [-3.836, 5.435, 5.732], [-2.56, 2.706, 5.736], [-5.105, 6.333, 5.742], [-7.665, 6.323, 5.746], [-0.004, 2.702, 5.75], [-7.666, 9.926, 5.77], [-6.382, 9.027, 5.767], [1.283, 1.79, 5.778], [-2.567, 3.619, 6.974], [-5.112, 3.64, 6.98], [-0.007, 3.612, 6.994], [-5.109, 7.258, 7.001], [-6.363, 4.526, 7.003], [-1.294, 4.516, 7.006], [-3.831, 4.533, 7.015], [1.271, 4.506, 7.022], [-7.654, 10.823, 7.041], [-6.389, 8.122, 7.041], [-7.655, 7.21, 7.078], [-8.945, 8.118, 7.069], [-7.64, 6.282, 8.269], [-6.384, 5.488, 8.287], [-1.294, 1.806, 8.302], [-1.305, 5.424, 8.296], [-3.831, 5.464, 8.307], [-2.579, 2.667, 8.277], [-0.032, 2.704, 8.307], [-2.552, 6.323, 8.315], [-5.079, 6.354, 8.323], [-6.342, 9.027, 8.378], [-7.674, 9.906, 8.373], [-8.943, 8.997, 8.412], [-2.564, 3.719, 9.303], [-0.055, 3.798, 9.32], [-5.084, 3.809, 9.347], [-0.063, 0.175, 9.393], [-5.031, 7.492, 9.367], [-3.805, 4.46, 9.568], [-1.34, 4.44, 9.557], [1.198, 4.47, 9.584], [-6.298, 4.512, 9.597], [-6.175, 8.226, 9.701], [-9.143, 8.201, 9.701], [-7.652, 6.712, 10.607], [0.018, 1.861, 11.708], [-2.869, 4.545, 11.776], [-0.212, 5.264, 12.506], [-7.41, 9.843, 12.483], [-5.386, 8.553, 13.373], [-2.119, 6.606, 13.674], [1.306, 3.869, 14.124], [-1.624, 3.38, 14.902], [-8.405, 8.011, 14.707], [-5.082, 5.825, 14.798], [-5.594, 8.839, 15.848], [-1.719, 6.108, 16.165], [0.45, 4.65, 16.65], [-7.616, 10.208, 16.764], [-3.701, 7.551, 16.869], [-6.83, 7.02, 17.985], [-3.502, 4.673, 18.133], [0.126, 2.118, 18.226], [-0.445, 5.155, 19.074], [-6.895, 9.756, 19.352], [-4.248, 7.916, 19.333], [-2.192, 6.466, 20.338], [1.317, 4.014, 20.424], [-1.742, 3.404, 21.403], [-8.692, 8.322, 21.494], [-5.031, 5.762, 21.312]]}}], "notes_on_the_results": {"notes": ["the search could add or remove atoms at the chemical potentials given, as if from a reservoir, and the interface energy includes what that gained; had the two crystals been their only source, with pure elements left over, the same cells would give 3.13 J/m², or less if those elements reacted in turn"]}, "run_times": ["structure search with the learned potential PET-MAD, 3 runs (225 atoms): 1,151 to 2,601 s each on 16 vCPUs (AMD EPYC).", "r²SCAN relaxation in our DFT code (225 atoms): 1,596 s on 16 vCPUs (AMD EPYC).", "r²SCAN single point in our DFT code (225 atoms): 429 s on 16 vCPUs (AMD EPYC)."]}